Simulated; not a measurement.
{"formula": "Rb2NaHoF6", "space_group": "I4/m", "property": "Seebeck coefficient against doping and temperature", "of": {"carriers": "holes"}, "method": {"name": "Boltzmann equation at a constant relaxation time, on HSE06's bands without spin–orbit coupling, as our own script fitted them to its levels and r²SCAN's", "program": "Our DFT code and BoltzTraP2 26.3.1", "known_error": "In our only tests with gaps over 1 eV in r²SCAN, on three oxides and TiCoSb, whose gaps reach 2.2 eV, it fell short of all 14 measured coefficients, typically by a third. Those tests were with spin–orbit coupling."}, "notes": ["BoltzTraP2 interpolated the bands from 84 k-points that symmetry leaves distinct, and misses further points near the edges by about 3 meV.", "Each mass is that of one parabolic band with as many holes and the same conductivity or Seebeck coefficient.", "The values without an axis are for grains of all orientations side by side.", "While one sign of carrier conducts, the coefficient depends on how the relaxation time changes with energy, and not on its length. The second set of values has scattering in proportion to the density of states, which in doped crystals missed measurements by more, nearly always falling short, and sometimes had the wrong sign.", "Doping only moves the Fermi level in the static crystal's bands, which is crude at 10²¹ per cm³. Phonon drag and polarons are left out, and whether the crystal can be so doped or so heated isn't calculated.", "The remaining notes are on the crystal's structure and ground state.", "Ho is calculated as trivalent, with its 4f electrons held in the core, so their moment and levels are left out. Its PAW file is pslibrary's, regenerated with an added f projector that was set by agreement with VASP.", "The gap in r²SCAN is usually too narrow, but the 4f levels that are left out, above all Pr's and Tb's, can really lie inside a wide gap, and make the real one narrower still."], "caution": "Some of these results are doubtful; see the notes after them.", "structure": {"cell": {"a": 6.21, "c": 8.842}, "sites": [["Rb", "4d", 0, 0.5, 0.25], ["Na", "2a", 0, 0, 0], ["Ho", "2b", 0, 0, 0.5], ["F", "4e", 0, 0, 0.2569], ["F", "8h", 0.2311, 0.2824, 0]], "relaxed_in": "r²SCAN", "starting_structure": "a calculated one from the Materials Project"}, "values": {"net_doping_per_cm3": [1e+18, 1e+19, 1e+20, 1e+21], "seebeck_coefficient_microvolt_per_K": {"300 K": [838, 640, 441, 241], "600 K": [890, 692, 493, 295], "900 K": [924, 726, 528, 329]}, "seebeck_coefficient_with_scattering_by_density_of_states_microvolt_per_K": {"300 K": [820, 622, 423, 224], "600 K": [870, 671, 473, 274], "900 K": [908, 710, 512, 313]}, "seebeck_coefficient_by_axis_microvolt_per_K": {"a": {"300 K": [837, 639, 440, 240], "600 K": [889, 691, 492, 294], "900 K": [924, 726, 528, 329]}, "c": {"300 K": [839, 641, 442, 243], "600 K": [892, 693, 495, 296], "900 K": [925, 726, 528, 330]}}, "conductivity_over_relaxation_time_1e18_per_ohm_m_s": {"300 K": [0.0042, 0.042, 0.42, 4.1], "600 K": [0.0029, 0.029, 0.29, 2.8], "900 K": [0.0021, 0.021, 0.21, 2.0]}, "conductivity_over_relaxation_time_by_axis_1e18_per_ohm_m_s": {"a": {"300 K": [0.0041, 0.041, 0.41, 4.0], "600 K": [0.0028, 0.028, 0.28, 2.7], "900 K": [0.0021, 0.021, 0.21, 2.0]}, "c": {"300 K": [0.0042, 0.042, 0.42, 4.2], "600 K": [0.003, 0.029, 0.29, 2.9], "900 K": [0.0022, 0.022, 0.22, 2.1]}}, "fermi_level_below_the_valence_band_top_eV": {"300 K": [-0.2, -0.14, -0.08, -0.02], "600 K": [-0.45, -0.33, -0.21, -0.09], "900 K": [-0.72, -0.54, -0.36, -0.18]}, "conductivity_mass_in_electron_masses": {"300 K": [6.7, 6.7, 6.8, 6.9], "600 K": [9.8, 9.9, 9.9, 10], "900 K": [13, 13, 13, 14]}, "seebeck_mass_in_electron_masses": {"300 K": [14, 14, 14, 14], "600 K": [11, 11, 11, 11], "900 K": [9.4, 9.4, 9.4, 9.2]}, "highest_power_factor_over_relaxation_time_1e10_W_per_m_K2_s": {"300 K": 24, "600 K": 24, "900 K": 22}, "doping_at_that_power_factor_per_cm3": {"300 K": 1e+21, "600 K": 1e+21, "900 K": 1e+21}, "seebeck_coefficient_at_that_power_factor_microvolt_per_K": {"300 K": 241, "600 K": 295, "900 K": 329}, "gap_of_these_bands_eV": 8.89}, "ground_state": {"method": "r²SCAN", "program": "our DFT code", "energy_above_hull_meV_per_atom": 0, "magnetic_order_without_4f_moments": "none"}, "notes_on_the_results": {"notes": ["The holes are so heavy that they may hop rather than move in bands, which the calculation assumes.", "The bands are r²SCAN's, corrected by a fit to HSE06's own levels at 54 k-points. Near the edges the fit misses a point that is left out of it by about 1 meV, on average.", "The bands have a gap of 8.89 eV, against a gap of 7.63 eV in r²SCAN. The 4f electrons of Ho are held in the core. That leaves out their moments, which would scatter the carriers, and their levels, which may lie in the gap and trap them.", "Within 0.3 eV of their top, the valence bands have maxima at the zone-boundary point k = (0, 0, 1) (one valley), at Γ (one valley, shared by 2 bands), at Γ (one valley, shared by 3 bands, 0.11 eV lower) and at the zone-boundary point k = (0.5, 0, 0.5) (4 valleys, 0.28 eV lower). Here k is in the reciprocal axes of the conventional cell. Valleys with a barrier of under 15 meV between them count as one.", "These bands leave out spin–orbit coupling, which our DFT code can't give with the PAW files that we made to hold 4f in the core. It would change the coefficient wherever it splits or moves a band's edge. In VASP's r²SCAN, the bands have a gap of 7.64 eV with it, and a gap of 7.64 eV without.", "The highest power factor is sought among the dopings of 10¹⁷ to 10²¹ per cm³ that give the coefficient the carriers' own sign, and leave the Fermi level within 0.5 eV of the gap. At 300, 600 and 900 K it is still rising at one of those limits."]}, "run_times": {"this_property": ["Our DFT code, r²SCAN single point with band energies, 4 runs (10 atoms, 4×4×4 k-mesh): from 9 s (bands at 24 k-points) to 18 s (bands at 56 k-points) on 4 vCPUs (AMD EPYC), summing to 48 s.", "Gaussian-process model of a hybrid's correction to the bands, 3 runs: 1 to 2 s each on 4 vCPUs (Intel Xeon), summing to 4 s.", "Our DFT code, HSE06 single point with band energies, 2 runs (10 atoms, 3×3×3 k-mesh, light settings): 86 s (bands at 20 k-points) and 91 s (bands at 28 k-points) on 16 vCPUs (AMD EPYC).", "BoltzTraP2, band interpolation and Boltzmann transport (10 atoms, 16 bands, 84 irreducible k-points): 8 s on 4 vCPUs (Intel Xeon).", "BoltzTraP2, band interpolation and search for valleys (10 atoms, 16 bands, 84 irreducible k-points): 2 s on 4 vCPUs (Intel Xeon).", "Together these used 51 vCPU-minutes."]}}